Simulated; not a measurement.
{"formula": "Rb2PaUO6", "space_group": "P4/mmm", "property": "refractive index and optical absorption", "method": {"name": "r²SCAN by independent particles, moved to HSE06's gap, without excitons, local fields, phonons or spin–orbit coupling", "program": "dft", "known_error": "We have no test on magnets, and in our tests on 54 other crystals with direct gaps over 1.2 eV, it missed the refractive index measured below the gap by 3% on average."}, "notes": ["Spin–orbit coupling, which is left out, splits a partly filled f shell, and may change the gap and this spectrum markedly.", "The onsets share the error of HSE06's gap. We have no test on such magnets, and in our tests on four magnetic dioxides of actinides HSE06 missed the measured gap by 0.3 eV on average.", "The remaining notes are on the crystal's structure and ground state.", "Few compounds of Pa have been made, so a missing competing phase is likelier than usual.", "A partly filled 5f shell has several states in r²SCAN, and a calculation can end in one that is up to 0.1 eV per atom above the lowest, with another gap and another ranking of the magnetic orders.", "The ground state's moments on uranium are the spins alone, without the orbital moments that spin–orbit coupling brings. The real moments on uranium, and their order, may be quite different, or they may vanish.", "r²SCAN puts the filled 5f levels of uranium too high and the empty ones too low, so the real gap may be much wider than r²SCAN's, as it was by 1.5 to 2 eV in our tests of three dioxides.", "With spin–orbit coupling a gap in r²SCAN is usually too narrow, so it needn't be nearer the real one than the gap without.", "r²SCAN can choose the wrong magnetic order, or give one to a crystal that really has none."], "values": {"refractive_index_at_long_wavelengths": 1.95, "electronic_permittivity": 3.79, "refractive_index_at_589_nm": 1.98, "birefringence_at_long_wavelengths": 0.0, "birefringence_at_589_nm": 0.0, "abbe_number": 39, "onset_of_direct_absorption_at_1_per_μm_eV": 5.68, "onset_above_band_gap_eV": 1.87, "onset_of_direct_absorption_at_10_per_μm_eV": 5.86, "direct_absorption_at_589_nm_per_μm": 0, "efficiency_of_an_ideal_solar_cell_0.5_μm_thick_by_direct_absorption_percent": 0.0}, "structure": {"cell": {"a": 4.358, "c": 8.712}, "sites": [["Rb", "2g", 0, 0, 0.254], ["Pa", "1c", 0.5, 0.5, 0], ["U", "1d", 0.5, 0.5, 0.5], ["O", "2e", 0, 0.5, 0.5], ["O", "2f", 0, 0.5, 0], ["O", "2h", 0.5, 0.5, 0.2525]], "relaxed_in": "r²SCAN", "starting_structure": "a calculated one from the Alexandria database"}, "ground_state": {"method": "r²SCAN", "program": "dft", "energy_above_hull_meV_per_atom": 1, "magnetic_order": "antiferromagnetic"}, "notes_on_the_results": {"notes": ["Every transition is moved up by 2.14 eV, which makes the least direct gap 3.82 eV, as in HSE06. That is also its band gap, to within 0.02 eV.", "The transition across r²SCAN's least direct gap is forbidden or nearly so: its Kane energy 2|p|²/m is under 0.01 eV. The first transition at that point whose mean Kane energy is 1 eV or more lies 1.88 eV higher.", "Direct absorption that is under 1 per μm, but can still matter in a thick piece, begins at the least direct gap of 3.82 eV.", "Some polarisation reaches 1 per μm at 5.67 eV, and at 5.85 eV all of them do, a spread of 0.18 eV. By axis, it is first reached at 5.67 eV across c and 5.85 eV along c.", "Up to 11 eV, the mean ε₂, smoothed by 0.1 eV, has peaks of 4.1 at 6.5 eV, 6.6 at 8.2 eV and 3.7 at 9.3 eV.", "The shift exceeds the gap that it corrects, so the strength of the absorption near the edge is uncertain. Where that absorption is strong, the index is uncertain too, even at long wavelengths. In a magnet one shift for all transitions is crude, and those within an ion's own shell, which colour many such crystals, are missing. With Pa and uranium, spin–orbit coupling could lower the edge by anything from almost nothing to about 1.2 eV, and no value from this spectrum is corrected for that. If p, d or f levels of Pa and uranium form a band edge, spin–orbit coupling mixes them, which can brighten a weak or forbidden transition, though not one that parity forbids, and can shrink the spread between polarisations. r²SCAN misplaces the f levels of Pa and uranium, so the transitions from or to them are unreliable."]}, "run_times": {"this_property": ["HSE06 single point with band energies, 2 runs (20 atoms, 32 k-points, bands at 2 k-points, spin-polarised): 2.6 to 3.5 min each on 16 vCPUs (AMD EPYC).", "PBEsol+U single point, 2 runs (20 atoms, 9 k-points, spin-polarised): 15 to 16 s each on 4 vCPUs (Intel Xeon).", "PBEsol+U search for the lowest filling of the orbitals (20 atoms, 9 k-points, spin-polarised, light settings): 30 s on 4 vCPUs (Intel Xeon).", "r²SCAN single point with independent-particle optics, 2 runs (20 atoms, 147 k-points, spin-polarised): 29 s (1 k-point for the optics, 79 empty bands) and 3.9 min (116 empty bands, k·p interpolation between the k-points) on 16 vCPUs (AMD EPYC).", "Together these used 2.9 vCPU-hours."]}}